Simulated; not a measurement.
{"material": "amorphous As₄₅Se₃₈S₁₇", "family": "infrared chalcogenide glasses", "design": {"base": "As", "second": "S", "second_percent": 17, "third": "Se", "third_percent": 38, "fourth": null, "fourth_percent": 0}, "nominal_atomic_percent": {"As": 45.0, "S": 17.0, "Se": 38.0}, "method": "One cell of this glass, which learned potentials quenched from the melt and DFT then relaxed. One cell's values scatter about the glass's. The melts were cooled under a load, which was chosen to bring six trial glasses near their measured densities. So fast a quench leaves more disorder than a real glass has, and the composition may really crystallise or unmix. VASP then calculated the cells in r²SCAN+rVV10 at one k-point, without spin. A cell counts as relaxed if no force is over 0.15 eV/Å. A learned potential proposes how the ions follow a strain or a field, and directions in which it slides are pinned. That can leave one cell's modulus a fifth too high. The moduli are Voigt's averages, an upper bound. Neighbours are counted within 0.4 Å of the sum of their covalent radii but not across four-membered rings, and their means are over the atoms. The mean bond length averages each kind of bond's median. The formation energy is from the elements' crystals and molecules, whose runs had their own cutoff and k-meshes, with no correction. The electrons' responses are plain r²SCAN's. The spectrum is of independent electrons on a finer mesh, with the empty bands raised by HSE06's shift. Tauc's line is fitted where α is 100,000 to 400,000 per cm. The index is at 1550 nm, from that spectrum alone. The index leaves out the defects' absorption, below the Tauc gap or under 0.25 eV in r²SCAN. A nearly gapless cell's index can be a fifth from the others'.", "check_against_measurements": {"summary": "Against measurements on chalcogenide films and glasses, this method's mean error, and its root-mean-square error in a change, were: density 3% low and 4% (32 cases, and 1 with no value); Young's modulus 14% low and 20% (32 cases); index 7% high and 11% (18 cases); dielectric constant κ 4% high and 24% (8 cases, and 2 with no value); Tauc gap 22% low and 29% (27 cases). Over amorphous materials of all sorts, they were 1% high and 2% for 50 bond lengths, and 1% high and 13% for 53 coordination numbers. Between like materials the Tauc gap did no better than predicting no change. There were too few cases to judge dielectric constant κ. No formation energy or thermal conductivity was compared.", "properties": {"density": {"bar": "met", "least_change_taken_as_resolved": "10%"}, "Young's modulus": {"bar": "missed, with an error in a change of 20%, against a bar of 13% and 44% for predicting no change", "least_change_taken_as_resolved": "22%"}, "refractive index": {"bar": "missed, with an error in a change of 11%, against a bar of 3.5% and 22% for predicting no change", "least_change_taken_as_resolved": "13%"}, "mean bond length": {"bar": "missed, with an error in a change of 2.7% among films, against a bar of 2% and 22% for predicting no change", "least_change_taken_as_resolved": "4%"}, "mean coordination number": {"bar": "missed, with an error in a change of 13% (15% among films), against a bar of 10% and 69% for predicting no change", "least_change_taken_as_resolved": "17%"}}, "failed": {"Tauc gap, between like materials": "an error in a change of 29%, against a bar of 9% and 24% for predicting no change"}}, "atoms_in_the_cell": {"As": 46, "S": 17, "Se": 39}, "density_g_per_cm3": 4.151, "youngs_modulus_gpa": 18.911, "mean_coordination": 2.451, "mean_bond_length_angstrom": 2.396, "formation_energy_ev_per_atom": -0.049, "bulk_modulus_gpa": 14.498, "shear_modulus_gpa": 7.372, "failures": [], "structure_from_the_learned_potential": {"cubic_cell_side_angstrom": 14.132, "positions_angstrom": {"As": [[2.934, 13.551, 4.242], [4.931, 2.314, 0.361], [9.444, 11.269, 12.143], [10.141, 5.28, 13.179], [4.651, 0.754, 11.313], [5.763, 6.93, 13.05], [6.617, 13.282, 3.558], [12.978, 0.86, 9.54], [10.519, 9.208, 1.926], [12.167, 5.894, 8.378], [6.232, 1.547, 8.402], [3.047, 9.775, 8.415], [9.235, 2.415, 5.877], [8.463, 6.254, 3.747], [6.638, 2.222, 11.796], [6.902, 7.07, 1.909], [9.809, 11.607, 2.209], [13.541, 7.021, 2.493], [12.714, 9.562, 8.918], [11.345, 6.861, 10.544], [13.42, 2.955, 6.825], [2.781, 5.654, 11.113], [12.686, 12.557, 12.17], [1.035, 0.505, 13.509], [4.984, 7.686, 4.551], [0.071, 3.012, 9.219], [0.366, 8.092, 11.539], [4.475, 2.663, 5.341], [12.366, 8.227, 5.717], [11.436, 11.355, 4.131], [2.146, 1.722, 8.785], [12.463, 3.721, 1.388], [3.538, 10.152, 5.999], [9.986, 12.076, 8.814], [4.163, 11.87, 9.292], [7.972, 9.791, 13.562], [2.296, 2.955, 2.097], [4.485, 6.302, 7.958], [8.744, 1.797, 2.452], [10.369, 4.164, 8.856], [11.76, 0.633, 2.702], [10.063, 1.504, 11.552], [6.983, 10.135, 7.833], [2.228, 7.889, 0.378], [11.439, 0.302, 13.264], [4.68, 9.999, 12.6]], "S": [[0.214, 8.666, 13.725], [7.184, 3.058, 9.79], [2.515, 5.563, 8.871], [5.304, 3.318, 7.338], [12.519, 9.99, 2.665], [4.799, 8.416, 8.754], [6.325, 11.338, 9.691], [2.621, 7.935, 11.34], [0.167, 5.033, 1.633], [0.868, 1.645, 5.87], [0.041, 12.624, 13.873], [4.399, 0.31, 13.507], [9.766, 0.257, 3.766], [2.991, 3.52, 0.004], [6.321, 11.345, 13.389], [10.89, 7.301, 7.181], [4.233, 1.749, 2.422]], "Se": [[11.935, 1.14, 7.307], [7.17, 0.281, 1.451], [8.036, 0.241, 11.838], [12.091, 2.865, 3.646], [3.505, 9.917, 0.585], [13.359, 6.226, 4.775], [9.178, 5.836, 10.132], [7.706, 11.138, 3.237], [5.659, 11.293, 6.175], [3.29, 11.667, 11.559], [1.928, 11.922, 5.707], [10.796, 5.477, 1.402], [7.508, 2.919, 4.226], [9.544, 8.426, 4.015], [0.249, 10.278, 10.511], [12.288, 11.778, 8.055], [9.601, 2.947, 13.468], [12.254, 5.129, 11.968], [9.565, 10.048, 10.064], [7.067, 5.344, 0.241], [2.114, 3.446, 5.447], [7.51, 8.127, 11.871], [12.946, 13.244, 4.136], [8.872, 4.48, 7.024], [13.255, 1.721, 12.597], [8.091, 0.702, 7.152], [11.529, 10.652, 13.141], [0.084, 8.705, 7.233], [4.529, 12.234, 2.968], [6.983, 6.78, 5.599], [0.925, 13.803, 9.239], [0.799, 1.03, 1.72], [5.22, 5.473, 11.212], [3.289, 6.561, 5.871], [4.317, 0.375, 5.991], [4.859, 6.15, 2.705], [8.881, 11.359, 6.824], [1.608, 8.017, 2.719], [2.901, 2.385, 11.0]]}}, "structure_relaxed_by_dft": {"cubic_cell_side_angstrom": 14.143, "positions_angstrom": {"As": [[2.922, 13.353, 4.087], [5.152, 2.205, 0.138], [9.43, 11.34, 12.239], [10.197, 5.324, 13.266], [4.841, 0.638, 11.124], [5.775, 6.973, 13.089], [6.649, 13.146, 3.575], [13.106, 0.746, 9.606], [10.481, 9.264, 1.837], [11.99, 5.773, 8.364], [6.024, 1.722, 8.169], [3.147, 9.808, 8.465], [9.082, 2.572, 5.786], [8.081, 6.551, 3.944], [6.736, 2.256, 11.555], [6.679, 7.179, 1.964], [9.837, 11.624, 2.354], [13.507, 6.897, 2.57], [12.726, 9.523, 9.06], [11.258, 6.739, 10.551], [13.451, 2.899, 6.906], [2.874, 5.618, 11.089], [12.733, 12.644, 12.35], [1.101, 0.456, 13.708], [4.432, 7.817, 4.303], [0.192, 2.903, 9.274], [0.404, 7.943, 11.528], [4.339, 2.578, 5.008], [12.502, 8.201, 5.828], [11.488, 11.227, 4.211], [2.234, 1.621, 8.66], [12.452, 3.633, 1.465], [3.898, 10.24, 6.124], [10.165, 12.179, 8.964], [4.195, 11.938, 9.367], [7.972, 9.779, 13.618], [2.6, 3.029, 1.914], [4.548, 6.423, 7.855], [8.809, 1.608, 2.44], [10.024, 4.189, 8.731], [11.777, 0.531, 2.915], [10.246, 1.753, 11.562], [7.102, 10.405, 7.952], [2.191, 7.792, 0.379], [11.503, 0.456, 13.324], [4.624, 10.029, 12.695]], "S": [[0.114, 8.356, 13.748], [6.941, 3.257, 9.557], [2.659, 5.544, 8.853], [5.186, 3.42, 6.931], [12.508, 9.939, 2.596], [4.899, 8.454, 8.854], [6.346, 11.396, 9.905], [2.676, 7.884, 11.428], [0.156, 4.913, 1.768], [0.8, 1.492, 5.873], [14.059, 12.718, 0.066], [4.592, 0.211, 13.319], [9.756, 0.2, 3.954], [3.253, 3.437, 13.902], [6.276, 11.303, 13.604], [10.888, 7.362, 7.2], [4.387, 1.608, 2.185]], "Se": [[11.859, 1.213, 7.488], [7.283, 0.058, 1.436], [8.26, 0.381, 11.47], [12.063, 2.816, 3.728], [3.271, 9.946, 0.564], [13.498, 6.202, 4.91], [9.012, 5.872, 10.165], [7.797, 11.016, 3.422], [5.72, 11.789, 6.512], [3.292, 11.734, 11.629], [2.045, 11.695, 5.614], [10.804, 5.415, 1.487], [7.458, 2.902, 4.011], [9.918, 8.104, 3.957], [0.248, 10.187, 10.68], [12.436, 11.74, 8.165], [9.442, 3.039, 13.457], [12.2, 4.954, 11.936], [9.604, 10.134, 10.149], [7.16, 5.5, 0.304], [1.884, 3.112, 4.864], [7.437, 8.257, 11.844], [12.897, 13.192, 4.452], [8.633, 4.691, 6.847], [13.448, 1.682, 12.583], [7.951, 0.841, 7.07], [11.509, 10.722, 13.244], [0.129, 8.604, 7.443], [4.617, 12.026, 2.958], [6.622, 7.86, 5.414], [0.993, 13.694, 9.027], [0.82, 1.323, 1.799], [5.306, 5.477, 11.274], [3.038, 6.777, 6.003], [4.164, 0.349, 5.839], [4.846, 5.913, 2.848], [9.026, 11.611, 6.961], [1.54, 7.98, 2.717], [3.036, 2.218, 10.881]]}}, "run_times": ["melt and quench on a learned NEP in LAMMPS, and an anneal on PET-MAD-S 1.6, 6 runs (98 to 102 atoms): 1,092 to 1,199 s each on 4 vCPUs (AMD EPYC).", "r²SCAN+rVV10 relaxation in VASP, 6 runs (98 to 102 atoms): 465 to 777 s each on 16 vCPUs (AMD EPYC, Intel Xeon).", "r²SCAN response to a field in VASP, 4 runs (98 to 102 atoms): 1,395 to 2,635 s each on 16 vCPUs (AMD EPYC, Intel Xeon).", "r²SCAN+rVV10 force constants in VASP, 4 runs (98 to 102 atoms): 526 to 987 s each on 16 vCPUs (AMD EPYC, Intel Xeon).", "r²SCAN+rVV10 elastic constants in VASP, 6 runs (98 to 102 atoms): 563 to 2,441 s each on 16 vCPUs (AMD EPYC, Intel Xeon).", "HSE06 levels in VASP, 4 runs (98 to 102 atoms): 149 to 176 s each on 16 vCPUs (Intel Xeon).", "r²SCAN optical spectrum in VASP, 4 runs (98 to 102 atoms): 396 to 733 s each on 16 vCPUs (AMD EPYC, Intel Xeon)."]}